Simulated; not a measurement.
{"formula": "ZnCrP2O7", "space_group": "P-1", "property": "refractive index and optical absorption", "method": {"name": "r²SCAN+U by independent particles, moved to HSE06's gap, without excitons, local fields, phonons or spin–orbit coupling", "program": "dft", "known_error": "We have no test on magnets, and in our tests on 54 other crystals with direct gaps over 1.2 eV, it missed the refractive index measured below the gap by 3% on average."}, "notes": ["In a magnet one shift for all transitions is crude, and those within an ion's own shell, which colour many such crystals, are missing.", "The onsets share the error of HSE06's gap. In our tests on 44 magnetic insulators of 3d metals, HSE06 missed the measured gap, mostly an edge of absorption, by 0.7 eV on average, and was usually too wide.", "Coordinates of k are in the reciprocal axes of the conventional cell.", "The remaining notes are on the crystal's structure and ground state.", "In our tests on oxides, the gap in r²SCAN with a U missed measured ones by 0.5 eV on average, and was about as often too wide as too narrow.", "r²SCAN+U can choose the wrong magnetic order, or give one to a crystal that really has none."], "caution": "The crystal's structure or ground state is in some doubt; see the notes after the results.", "values": {"refractive_index_at_long_wavelengths": 1.69, "electronic_permittivity": 2.86, "refractive_index_at_589_nm": 1.7, "refractive_index_at_589_nm_by_polarisation": {"at 34° from c": 1.68, "at 39° from b": 1.71, "at 37° from a": 1.73}, "birefringence_at_long_wavelengths": 0.044, "birefringence_at_589_nm": 0.045, "abbe_number": 71, "onset_of_direct_absorption_at_1_per_μm_eV": 4.86, "onset_above_band_gap_eV": 0.58, "onset_of_direct_absorption_at_10_per_μm_eV": 7.83, "direct_absorption_at_589_nm_per_μm": 0, "efficiency_of_an_ideal_solar_cell_0.5_μm_thick_by_direct_absorption_percent": 0.0}, "structure": {"cell": {"a": 5.427, "b": 6.427, "c": 7.469, "alpha": 80.75, "beta": 87.35, "gamma": 71.97}, "sites": [["Zn", "2i", 0.1729, 0.3446, 0.3558], ["Cr", "2i", 0.2185, 0.8413, 0.824], ["P", "2i", 0.2787, 0.8002, 0.3826], ["P", "2i", 0.3146, 0.3144, 0.9078], ["O", "2i", 0.1068, 0.6512, 0.4296], ["O", "2i", 0.1177, 0.0426, 0.3236], ["O", "2i", 0.1429, 0.5457, 0.8278], ["O", "2i", 0.1967, 0.136, 0.8911], ["O", "2i", 0.4044, 0.3086, 0.1004], ["O", "2i", 0.4197, 0.7226, 0.2022], ["O", "2i", 0.4706, 0.7779, 0.5294]], "relaxed_in": "r²SCAN+U (U = 1 eV on Cr)", "starting_structure": "a calculated one from the Materials Project"}, "ground_state": {"method": "r²SCAN+U", "program": "dft", "energy_above_hull_meV_per_atom": 28, "magnetic_order": "ferromagnetic", "kind_of_order_is_decided_in_this_method": false}, "notes_on_the_results": {"notes": ["Every transition is moved up by 1.82 eV, which makes the least direct gap 4.28 eV, as in HSE06. That is also its band gap.", "The transition across r²SCAN+U's least direct gap, at the zone-boundary point k = (0.5, 0, −0.5), is forbidden or nearly so: its Kane energy 2|p|²/m is under 0.01 eV. No transition at that point up to 3.0 eV higher has a mean Kane energy of 1 eV.", "Direct absorption that is under 1 per μm, but can still matter in a thick piece, begins at the least direct gap of 4.28 eV.", "Some polarisation reaches 1 per μm at 4.40 eV, and each has done so by 5.72 eV. But they don't all reach it at once until 6.93 eV.", "The remaining notes are on the crystal's structure and ground state.", "The magnetic order is undecided, since the lowest states are too close to rank with confidence.", "The gap depends on the order: in r²SCAN+U and on the same k-points, another state, with opposed spins and no net moment, has a gap that is 0.20 eV wider."]}, "run_times": {"this_property": ["HSE06 single point with band energies (22 atoms, 36 k-points, bands at 6 k-points, spin-polarised): 82 s on 16 vCPUs (Intel Xeon Platinum 8488C).", "r²SCAN+U single point with independent-particle optics, 2 runs (22 atoms, 160 k-points, spin-polarised): 63 s (1 k-point for the optics, 40 empty bands) and 11 min (68 empty bands) on 16 vCPUs (AMD EPYC).", "Together these used 3.7 vCPU-hours."]}}